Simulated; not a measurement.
{"formula": "Ta3NbMn4", "space_group": "Pmmm", "property": "plasma frequency and Fermi velocity", "method": {"name": "r²SCAN", "program": "The DFT code and BoltzTraP2 26.3.1", "known_error": "In our tests on 28 metals, its plasma frequencies missed the measured ones by 13% in the median and were mostly too high, most of all in the magnets Fe and FeSn, at 1.7 and 2.6 times the measured."}, "notes": ["BoltzTraP2 interpolated the bands from 306 irreducible k-points. The sums over the Fermi surface are at 300 K, without spin–orbit coupling. The plasma frequency is Drude's, unscreened. All electrons are taken to have one mean free path λ, which isn't calculated. Correlations that make electrons heavier are left out."], "values": {"plasma_frequency_eV": 4.77, "rms_fermi_velocity_1e5_m_per_s": 7.29, "resistivity_times_mean_free_path_1e-16_ohm_m2": 15.9, "lowest_plasma_frequency_eV": 4.74, "highest_plasma_frequency_eV": 4.8, "resistivity_times_mean_free_path_along_best_axis_1e-16_ohm_m2": 15.8, "resistivity_times_mean_free_path_along_worst_axis_1e-16_ohm_m2": 16.0}, "structure": {"cell": {"a": 3.045, "b": 4.309, "c": 8.619}, "sites": [["Ta", "1a", 0, 0, 0], ["Ta", "2r", 0, 0.5, 0.2496], ["Nb", "1c", 0, 0, 0.5], ["Mn", "1f", 0.5, 0.5, 0], ["Mn", "1h", 0.5, 0.5, 0.5], ["Mn", "2s", 0.5, 0, 0.2495]], "relaxed_in": "r²SCAN", "starting_structure": "a calculated one from the Alexandria database"}, "ground_state": {"method": "r²SCAN", "program": "dft", "energy_above_hull_meV_per_atom": 13, "magnetic_order": "none"}, "notes_on_the_results": {"notes": ["The plasma frequency is 4.80 eV along c, 4.76 along a and 4.74 along b, with a root mean square of 4.77. On their own k-mesh, these sums have 0.23 states per eV and atom at the Fermi level.", "The resistivity times λ is 15.8 × 10⁻¹⁶ Ω m² along a, 15.9 along b and 16.0 along c, with a harmonic mean of 15.9."]}, "run_times": {"this_property": ["r²SCAN single point with band energies (8 atoms, 420 k-points, bands at 120 k-points): 16 s on 4 vCPUs (AMD EPYC).", "r²SCAN single point with band energies, 2 runs (8 atoms, 420 k-points): 9 s (bands at 320 k-points) and 10 s (bands at 306 k-points) on 16 vCPUs (AMD EPYC).", "BoltzTraP2, band interpolation and Boltzmann transport, 2 runs (8 atoms, 8 bands): 8 s (120 irreducible k-points) and 8 s (306 irreducible k-points) on 4 vCPUs (AMD EPYC).", "Together these used 7.2 vCPU-minutes."]}}